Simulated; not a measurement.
{"formula": "RhPd2Zn3Ga3", "space_group": "P-62m", "property": "electric field gradients and quadrupole couplings", "method": {"name": "r²SCAN", "program": "our DFT code", "known_error": "In our tests on 74 crystals, 83 quadrupole couplings of various elements lay typically 10% from the measured ones, and within 25% four times in five, though small ones can be far off."}, "notes": ["The gradients are for atoms at rest. Vzz is the tensor's principal value of largest size. A coupling is the size of eQVzz/h, for the isotope's tabulated quadrupole moment Q (Stone, IAEA, INDC(NDS)-0833, 2021).", "The gradient at Pd is what is left of large parts that cancel. In our repeats of gradients over 0.3 × 10²¹ V/m² that passed our other checks, our DFT code's and VASP's sizes differed by over a quarter at 3 of 36 sites of Pd and 12 of 55 of Pt."], "caution": "Some of these results are doubtful; see the notes after them.", "values": {"sites": {"Rh": {"Vzz_1e21_V_per_m2": 3.06, "asymmetry": 0.0}, "Pd": {"Vzz_1e21_V_per_m2": -2.48, "asymmetry": 0.0, "isotope": "105Pd", "quadrupole_coupling_size_MHz": 39.6, "highest_NQR_line_MHz": 11.9}, "Zn": {"Vzz_1e21_V_per_m2": 2.34, "asymmetry": 0.84, "isotope": "67Zn", "quadrupole_coupling_size_MHz": 6.9, "highest_NQR_line_MHz": 1.87}, "Ga": {"Vzz_1e21_V_per_m2": -7.09, "asymmetry": 0.38, "Vzz_axis": "at right angles to c", "isotope": "69Ga", "quadrupole_coupling_size_MHz": 29.3, "highest_NQR_line_MHz": 15.0}}}, "structure": {"cell": {"a": 7.173, "c": 2.961}, "sites": [["Rh", "1a", 0, 0, 0], ["Pd", "2d", "1/3", "2/3", 0.5], ["Zn", "3f", 0.3792, 0, 0], ["Ga", "3g", 0.7132, 0, 0.5]], "relaxed_in": "r²SCAN", "starting_structure": "a calculated one from the Alexandria database"}, "ground_state": {"method": "r²SCAN", "program": "our DFT code", "energy_above_hull_meV_per_atom": 88, "magnetic_order": "none"}, "notes_on_the_results": {"notes": ["By Löwdin's projections, Ga's p orbital along the axis of Vzz holds 0.94 electrons, and the two across it 0.81 each on average. These counts move charge from anions to cations, so they compare only between sites with like neighbours, and to about 0.03 electron. In our tests an imbalance of under 0.2 electron followed the gradient poorly.", "At Rh, Pd and Zn, a coarser mesh of k-points may change the gradient by up to a quarter, or by 0.04 × 10²¹ V/m² where it is small.", "Where the asymmetry is near 1, Vzz's sign and axis say little."]}, "run_times": {"this_property": ["Our DFT code, r²SCAN single point with electric field gradients (9 atoms, 4,032 k-points): 20 s on 16 vCPUs (AMD EPYC).", "Our DFT code, r²SCAN single point with electric field gradients (9 atoms, 1,701 k-points): 45 s on 4 vCPUs (AMD EPYC).", "Our DFT code, r²SCAN single point (9 atoms, 833 k-points): 28 s on 4 vCPUs (AMD EPYC).", "Together these used 10 vCPU-minutes."]}}